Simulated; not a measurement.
{"formula": "Ti4InGaN2", "space_group": "P-6m2", "property": "surface energy and work function", "of": {"face": "(1 0 -1 0)", "terminations": ["In (out of Ti2In), with 2 Ti (out of Ti2Ga) at 0.88 Å and 2 N at 1.75 Å beneath it as cut", "Ga (out of Ti2Ga), with 2 Ti (out of Ti2In) at 0.88 Å and 2 N at 1.75 Å beneath it as cut"]}, "method": {"name": "r²SCAN on a slab", "program": "dft", "known_error": "In our r²SCAN tests, work functions were 0.2 eV too low on average and up to 0.7 (37 faces of 16 crystals), and five elements' mean surface energies within 21% of measurement; compounds' are untested."}, "notes": ["The surface stress is rough: in our test on one face of a metal, it went from 0.8 to 1.9 N/m with the mesh and the thickness.", "The cut isn't flat, but goes round some atoms.", "The cut breaks 29.0 Ti–Ti (2.87 to 3.03 Å), 9.7 Ti–N (2.08 to 2.09 Å), 4.8 Ga–Ga (3.03 Å), 4.8 In–In (3.03 Å), 4.8 Ti–Ga (2.77 Å) and 4.8 Ti–In (2.97 Å) bonds per nm², for the two new faces together.", "The slab's two sides differ, so its energy and stress are their means, and any pair of numbers is in the order of the terminations.", "The slab is bare and stoichiometric. A learned potential (PET-OMat) chose its cut and starting positions, from which r²SCAN relaxed it, with its middle held. A reconstruction may have been missed, and no other thickness was tried."], "structure": {"cell": {"a": 3.033, "c": 13.642}, "sites": [["Ti", "2g", 0, 0, 0.3426], ["Ti", "2h", "1/3", "2/3", 0.176], ["In", "1a", 0, 0, 0], ["Ga", "1d", "1/3", "2/3", 0.5], ["N", "2i", "2/3", "1/3", 0.2587]], "relaxed_in": "r²SCAN", "starting_structure": "a calculated one from the Open Quantum Materials Database", "slab": {"atoms": 32, "thickness_A": 10.5, "surface_cell": {"a": 3.03, "b": 13.64, "gamma": 90.0}}}, "values": {"mean_surface_energy_J_per_m2": 1.64, "work_function_eV": [3.84, 3.87], "mean_tensile_surface_stress_averaged_over_directions_N_per_m": 2.2, "outer_atoms_move_out_from_slab_middle_A": [{"In": 0.13}, {"Ga": -0.23}]}, "ground_state": {"method": "r²SCAN", "program": "dft", "energy_above_hull_meV_per_atom": 4, "magnetic_order": "none"}, "run_times": {"this_property": ["The learned potential PET-OMat, first guess at the structure, which DFT may not use (8 atoms): 9 s on 4 vCPUs (AMD EPYC).", "The learned potential PET-OMat, screening and relaxations of candidate slabs, 3 runs (at most 112 atoms): from 72 s (1 face) to 3.6 min (13 faces) on 16 vCPUs (AMD EPYC), summing to 6.2 min.", "r²SCAN relaxation in a fixed cell (8 atoms, 144 k-points, cell with vacuum, 4 steps): 26 s on 4 vCPUs (Intel Xeon).", "r²SCAN relaxation in a fixed cell, 4 runs (cell with vacuum): from 12 s (16 atoms, 84 k-points, 4 steps) to 1.8 min (32 atoms, 36 k-points, 6 steps) on 16 vCPUs, summing to 4.9 min.", "r²SCAN single point, 4 runs (8 atoms): from 36 s (1,620 k-points) to 6.1 min (1,872 k-points) on 4 vCPUs (Intel Xeon), summing to 12 min.", "r²SCAN single point, 5 runs: from 26 s (16 atoms, 990 k-points) to 2.0 min (32 atoms, 72 k-points, cell with vacuum) on 16 vCPUs (Intel Xeon), summing to 5.7 min.", "Together these used 5.3 vCPU-hours.", "These runs were for 5 cuts of its faces together."]}}